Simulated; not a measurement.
{"formula": "La2Pd15Ag2", "space_group": "R-3m", "property": "relaxed structure and formation energy", "method": {"name": "r²SCAN", "program": "dft", "known_error": "On alloys and other crystals with few anions or none in our tests, it missed measured formation enthalpies by 0.05 eV per atom and volumes by 1.5% on average. Its competing phases and elements may have used any of our builds. Put on one zero, their energies agreed within 0.13 meV per atom in nine of ten, but about one magnetic run in fifty ended in another state."}, "notes": ["A learned potential took the relaxation's first steps, and DFT finished it. No distortion of lower symmetry was looked for, except any that an order of spins or orbitals brings, so the crystal may be unstable against one.", "The hull is built from a list of measured and predicted phases of these elements, in the same method. Most of those were relaxed by a learned potential and then loosely by DFT, which in a few left the potential's cell as it was.", "In our tests the cohesive energies of 22 transition metals missed by 0.4 eV per atom on average, and a compound carries its elements' errors in proportion.", "The states at the Fermi level are averaged over about 0.1 eV.", "A label such as Pd1 counts that element's sites, in the structure's order.", "The formation energy is relative to double hcp La, fcc Pd (ferromagnetic in r²SCAN, unlike the real metal; the moments lower that metal by about 10 meV per Pd atom) and fcc Ag.", "Our list of phases has no other structure of this formula, so none was compared."], "values": {"formation_energy_eV_per_atom": -0.376, "energy_above_hull_meV_per_atom": 15, "cohesive_energy_eV_per_atom": 4.33, "band_gap_eV": 0.0, "states_at_fermi_level_per_eV_per_atom": 0.99, "unenhanced_sommerfeld_coefficient_mJ_per_K2_per_mol_of_atoms": 2.33, "density_g_per_cm3": 10.53, "volume_Å3_per_atom": 17.35, "magnetic_order": "none", "dimensions_of_bonding": 3, "is_polar": false, "nearest_neighbours_Å": {"Pd–Pd": 2.63, "Ag–Ag": 2.67, "La–Pd": 3.18}, "neighbours": {"La": "18 Pd at 3.18 to 3.56 Å and 1 Ag at 3.32 Å", "Pd1": "8 Pd (4 at 2.66 and 4 at 2.68 Å), 2 Ag at 2.80 Å and 2 La at 3.56 Å [icosahedron]", "Pd2": "8 Pd (2 at 2.68, 2 at 2.76 and 4 at 2.81 Å), 2 Ag at 3.11 Å and 2 La at 3.18 Å", "Pd3": "8 Pd at 2.63 to 2.81 Å, 1 Ag at 2.89 Å and 3 La (1 at 3.30, 1 at 3.48 and 1 at 3.49 Å) [distorted icosahedron]", "Ag": "1 Ag at 2.67 Å, 12 Pd (3 at 2.80, 3 at 2.89 and 6 at 3.11 Å) and 1 La at 3.32 Å"}, "lowest_mixture_of_other_formulas": [{"formula": "LaPd5", "space_group": "P6/mmm", "share_of_atoms": 0.632, "formation_energy_eV_per_atom": -0.594, "structure_is_from": "the Materials Project"}, {"formula": "PdAg", "space_group": "R-3m", "share_of_atoms": 0.21, "formation_energy_eV_per_atom": -0.076, "structure_is_from": "the Materials Project"}, {"formula": "Pd", "share_of_atoms": 0.158}], "energy_above_that_mixture_meV_per_atom": 15}, "structure": {"cell": {"a": 9.153, "c": 13.63}, "sites": [["La", "6c", 0, 0, 0.3416], ["Pd", "9d", 0.5, 0, 0.5], ["Pd", "18f", 0.307, 0, 0], ["Pd", "18h", 0.1648, 0.8352, 0.4891], ["Ag", "6c", 0, 0, 0.0978]], "relaxed_in": "r²SCAN", "before_relaxation": {"source": "a calculated one from the Alexandria database", "space_group": "R-3m", "cell": {"a": 9.236, "c": 13.764}, "sites": [["La", "6c", 0, 0, 0.3413], ["Pd", "9d", 0.5, 0, 0.5], ["Pd", "18f", 0.3082, 0, 0], ["Pd", "18h", 0.1646, 0.8354, 0.4891], ["Ag", "6c", 0, 0, 0.0982]]}}, "notes_on_the_results": {"notes": ["The relaxed crystal is itself among the listed phases, one from Alexandria.", "No lower state came from starting with parallel or opposed spins."]}, "run_times": {"relaxation_and_ground_state": ["The learned potential PET-MAD, first guess at the structure, which DFT may not use (19 atoms): 13 s on 4 vCPUs (Intel Xeon).", "r²SCAN single point, 8 runs (19 atoms): from 11 s (108 k-points, light settings) to 5.5 min (108 k-points, spin-polarised, light settings) on 4 vCPUs, summing to 8.5 min.", "r²SCAN single point, 11 runs: from 7 s to 40 s (both of those: 19 atoms, 108 k-points, spin-polarised, light settings) on 16 vCPUs, summing to 3.0 min.", "r²SCAN relaxation, 2 runs (19 atoms, 5 steps): 11 s (112 k-points) and 16 s (7×7×7 k-mesh) on 16 vCPUs (AMD EPYC).", "r²SCAN single point with band energies (19 atoms, 175 k-points, bands at 100 k-points): 3 s on one H100 GPU.", "Together these used 90 vCPU-minutes and 3 s of an H100."]}}